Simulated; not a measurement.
{"series": "Pt(acac)* → Pt* + acac* (acac is acetylacetonate, C5H7O2), on the clean faces of conductors", "what_changes": "the face", "about": "These values are gathered from the members' own records, and the series may have further members that aren't given here. A pair of members is compared in the methods that have both. The methods disagree on it if two put it in opposite orders, each by more than any stated margin, and it's otherwise too close to tell if one is within that margin. Signs are counted likewise. A percentage is null where the mean size is within the margin. Agreement between methods doesn't show that they're right.", "quantities": [{"quantity": "the reaction's energy, in eV", "methods_and_checks": ["Plane-wave PAW DFT. rev-vdW-DF2 made the structures and vibrations, from starts that learned potentials proposed, and r²SCAN+rVV10, optB88-vdW and RPBE are single points on those structures. optB88-vdW is close kin to rev-vdW-DF2, so their agreement shows little, and RPBE has no dispersion, so it binds large fragments too weakly. A star marks what is adsorbed. Each fragment is alone in its cell on a clean face, where a film that grows is crowded and rough. Energies are electronic, with no zero-point energy unless they say so. Against 9 binding energies of H, O and small molecules on Ru, Rh and Ir, derived from measurements, the mean absolute error was 0.33 eV (29% of the mean size) in rev-vdW-DF2, 0.49 (43%) in r²SCAN+rVV10, 0.33 (29%) in optB88-vdW and 0.29 (25%) in RPBE. In rev-vdW-DF2, all of them were too strong. RPBE's error is mostly that of NH₃ and two alkanes, which it binds too weakly or not at all. In rev-vdW-DF2, 7 differences between them of over 0.2 eV (0.61 on average) were 25% off, and 100% had the right sign. So rev-vdW-DF2 missed our pass mark (0.2 eV and 25%, with differences under 50% off and 85% right in sign). Trends between faces are barely tested. No measured case had a halogen, a precursor or a large ligand, or was on Mo or a compound. In all 26 whole reactions that were checked against tabulated enthalpies (of metal halides, carbonyls and RuO₄), all four methods put the way from the gaseous precursor to the film too far uphill, by a mean 1.6 to 1.9 eV a molecule (47% to 57% of the mean size). Their spread doesn't show this error, and how it's shared among the steps is unknown."], "members": [{"member": "Pt(111)", "rev-vdW-DF2": 0.57, "r²SCAN+rVV10": 0.36, "optB88-vdW": 0.7, "RPBE": 1.42}, {"member": "PtSi(011)", "rev-vdW-DF2": 0.43, "r²SCAN+rVV10": 0.45, "optB88-vdW": 0.39, "RPBE": 0.25}], "agreement": {"margin": 0.05, "all methods but RPBE": {"on_each_member's_sign": {"agree": 2, "disagree": 0}, "on_each_pair's_order": {"agree": 0, "disagree": 1}}, "all methods": {"on_each_member's_sign": {"agree": 2, "disagree": 0}, "on_each_pair's_order": {"agree": 0, "disagree": 1}}, "r²SCAN+rVV10 against rev-vdW-DF2": {"on_each_member's_sign": {"agree": 2, "disagree": 0}, "on_each_pair's_order": {"agree": 0, "disagree": 1}, "mean_difference": -0.095, "mean_absolute_difference_as_percent_of_the_mean_size": 23.0, "mean_absolute_difference_in_changes_between_members_as_percent_of_their_mean_size": 164.3}, "optB88-vdW against rev-vdW-DF2": {"on_each_member's_sign": {"agree": 2, "disagree": 0}, "on_each_pair's_order": {"agree": 1, "disagree": 0}, "mean_difference": 0.045, "mean_absolute_difference_as_percent_of_the_mean_size": 17.0, "mean_absolute_difference_in_changes_between_members_as_percent_of_their_mean_size": 121.4}, "RPBE against rev-vdW-DF2": {"on_each_member's_sign": {"agree": 2, "disagree": 0}, "on_each_pair's_order": {"agree": 1, "disagree": 0}, "mean_difference": 0.335, "mean_absolute_difference_as_percent_of_the_mean_size": 103.0, "mean_absolute_difference_in_changes_between_members_as_percent_of_their_mean_size": 735.7}}}, {"quantity": "the barrier, as the rise from the reactants to the highest of them, the top and the products, in eV", "methods_and_checks": ["Plane-wave PAW DFT. rev-vdW-DF2 made the structures and vibrations, from starts that learned potentials proposed, and r²SCAN+rVV10, optB88-vdW and RPBE are single points on those structures. optB88-vdW is close kin to rev-vdW-DF2, so their agreement shows little, and RPBE has no dispersion, so it binds large fragments too weakly. A star marks what is adsorbed. Each fragment is alone in its cell on a clean face, where a film that grows is crowded and rough. Energies are electronic, with no zero-point energy unless they say so. Against 15 barriers of small molecules on Ru, Rh, Ir and NiAl, derived from measurements (three are those of functionals that match molecular beams, one of them RPBE), the mean absolute error was 0.41 eV (46% of the mean size) in rev-vdW-DF2, 0.50 (55%) in r²SCAN+rVV10, 0.35 (39%) in optB88-vdW and 0.16 (18%) in RPBE. On average rev-vdW-DF2 put the 7 from the gas 0.56 eV (77%) too low, the 5 splittings on the surface 0.29 eV (31%) too low and the 3 recombinations 0.28 eV (22%) too high. In rev-vdW-DF2, 29 differences between them of over 0.2 eV (0.87 on average) were 58% off, and 86% had the right sign. So rev-vdW-DF2 missed our pass mark (0.2 eV and 25%, with differences under 50% off and 85% right in sign). RPBE met it. Trends between faces are barely tested. No measured case had a halogen, a precursor or a large ligand, or was on Mo or a silicide. In all 26 whole reactions that were checked against tabulated enthalpies (of metal halides, carbonyls and RuO₄), all four methods put the way from the gaseous precursor to the film too far uphill, by a mean 1.6 to 1.9 eV a molecule (47% to 57% of the mean size). Their spread doesn't show this error, and how it's shared among the steps is unknown."], "members": [{"member": "Pt(111)", "rev-vdW-DF2": 0.83, "r²SCAN+rVV10": 0.67, "optB88-vdW": 0.85, "RPBE": 1.49}, {"member": "PtSi(011)", "rev-vdW-DF2": 0.53, "r²SCAN+rVV10": 0.6, "optB88-vdW": 0.48, "RPBE": 0.52}], "agreement": {"margin": 0.05, "all methods but RPBE": {"on_each_member's_sign": {"agree": 2, "disagree": 0}, "on_each_pair's_order": {"agree": 1, "disagree": 0}}, "all methods": {"on_each_member's_sign": {"agree": 2, "disagree": 0}, "on_each_pair's_order": {"agree": 1, "disagree": 0}}, "r²SCAN+rVV10 against rev-vdW-DF2": {"on_each_member's_sign": {"agree": 2, "disagree": 0}, "on_each_pair's_order": {"agree": 1, "disagree": 0}, "mean_difference": -0.045, "mean_absolute_difference_as_percent_of_the_mean_size": 16.9, "mean_absolute_difference_in_changes_between_members_as_percent_of_their_mean_size": 76.7}, "optB88-vdW against rev-vdW-DF2": {"on_each_member's_sign": {"agree": 2, "disagree": 0}, "on_each_pair's_order": {"agree": 1, "disagree": 0}, "mean_difference": -0.015, "mean_absolute_difference_as_percent_of_the_mean_size": 5.1, "mean_absolute_difference_in_changes_between_members_as_percent_of_their_mean_size": 23.3}, "RPBE against rev-vdW-DF2": {"on_each_member's_sign": {"agree": 2, "disagree": 0}, "on_each_pair's_order": {"agree": 1, "disagree": 0}, "mean_difference": 0.325, "mean_absolute_difference_as_percent_of_the_mean_size": 49.3, "mean_absolute_difference_in_changes_between_members_as_percent_of_their_mean_size": 223.3}}}]}